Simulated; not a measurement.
{"formula": "CaY2Zn4Si4", "space_group": "Immm", "property": "plasma frequency and Fermi velocity", "method": {"name": "r²SCAN", "program": "The DFT code and BoltzTraP2 26.3.1", "known_error": "In our tests on 28 metals, its plasma frequencies missed the measured ones by 13% in the median and were mostly too high, most of all in the magnets Fe and FeSn, at 1.7 and 2.6 times the measured."}, "notes": ["BoltzTraP2 interpolated the bands from 1235 irreducible k-points. The sums over the Fermi surface are at 300 K, without spin–orbit coupling. The plasma frequency is Drude's, unscreened. All electrons are taken to have one mean free path λ, which isn't calculated. Correlations that make electrons heavier are left out."], "values": {"plasma_frequency_eV": 3.39, "rms_fermi_velocity_1e5_m_per_s": 5.07, "resistivity_times_mean_free_path_1e-16_ohm_m2": 23.4, "lowest_plasma_frequency_eV": 2.87, "highest_plasma_frequency_eV": 3.76, "resistivity_times_mean_free_path_along_best_axis_1e-16_ohm_m2": 19.9, "resistivity_times_mean_free_path_along_worst_axis_1e-16_ohm_m2": 32.3}, "structure": {"cell": {"a": 4.088, "b": 4.108, "c": 24.426}, "sites": [["Ca", "2a", 0, 0, 0], ["Y", "4j", 0.5, 0, 0.3561], ["Zn", "4i", 0, 0, 0.2506], ["Zn", "4j", 0.5, 0, 0.0943], ["Si", "4i", 0, 0, 0.4517], ["Si", "4j", 0.5, 0, 0.19]], "relaxed_in": "r²SCAN", "starting_structure": "a calculated one from the Open Quantum Materials Database"}, "ground_state": {"method": "r²SCAN", "program": "dft", "energy_above_hull_meV_per_atom": 37, "magnetic_order": "none"}, "notes_on_the_results": {"notes": ["The plasma frequency is 3.76 eV along b, 3.47 along a and 2.87 along c, with a root mean square of 3.39. On their own k-mesh, these sums have 0.32 states per eV and atom at the Fermi level.", "The resistivity times λ is 19.9 × 10⁻¹⁶ Ω m² along b, 21.2 along a and 32.3 along c, with a harmonic mean of 23.4."]}, "run_times": {"this_property": ["r²SCAN single point with band energies, 7 runs (11 atoms, 240 k-points): from 10 s (bands at 86 k-points) to 39 s (bands at 1,235 k-points) on 16 vCPUs (AMD EPYC), summing to 2.2 min.", "BoltzTraP2, band interpolation and Boltzmann transport, 4 runs (11 atoms, 4 bands): from 3 s (86 irreducible k-points) to 9 s (1,235 irreducible k-points) on 4 vCPUs (AMD EPYC), summing to 19 s.", "Together these used 37 vCPU-minutes."]}}